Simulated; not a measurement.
{"formula": "Ag2SbBr5", "space_group": "Cm", "property": "relaxed structure and formation energy", "method": {"name": "r²SCAN+rVV10", "program": "dft", "known_error": "On layered crystals in our tests, it missed measured formation enthalpies by 0.08 eV per atom and volumes by 1.9% on average. Its competing phases and elements may have used any of our builds. Put on one zero, their energies agreed within 0.13 meV per atom in nine of ten, but about one magnetic run in fifty ended in another state."}, "notes": ["The values with spin–orbit coupling rest on a further run, with no atom moved. All the others leave it out.", "The hull is built from a list of measured and predicted phases of these elements, in the same method. Most of those were relaxed by a learned potential and then loosely by DFT, which in a few left the potential's cell as it was.", "In our tests the cohesive energies of 22 transition metals missed by 0.4 eV per atom on average, and a compound carries its elements' errors in proportion.", "A label such as Br1 counts that element's sites, in the structure's order.", "The formation energy is relative to fcc Ag, rhombohedral Sb and solid Br₂.", "Our list of phases has no other structure of this formula, so none was compared.", "r²SCAN+rVV10 puts Cu's and Ag's filled d levels too high, so such a compound's gap is typically 1 to 2 eV too narrow, and can close."], "values": {"formation_energy_eV_per_atom": -0.461, "energy_above_hull_meV_per_atom": 89, "cohesive_energy_eV_per_atom": 2.53, "band_gap_eV": 2.1, "gap_is_direct": false, "least_direct_gap_eV": 2.26, "density_g_per_cm3": 4.88, "volume_Å3_per_atom": 31.32, "magnetic_order": "none", "formation_energy_with_spin_orbit_eV_per_atom": -0.454, "band_gap_with_spin_orbit_eV": 2.04, "least_direct_gap_with_spin_orbit_eV": 2.23, "dimensions_of_bonding": 2, "is_polar": true, "nearest_neighbours_Å": {"Ag–Br": 2.54, "Sb–Br": 2.55}, "neighbours": {"Ag": "5 Br (2 at 2.54 to 2.59 and 3 at 2.96 to 3.22 Å, the nearest two 168° apart) and 1 Ag at 3.27 Å", "Sb": "4 Br (2 at 2.55, 1 at 2.63 and 1 at 3.00 Å) [SbBr₄, with angles of 86, 93 and 179°]", "Br1": "1 Sb at 2.63 Å and 2 Ag at 2.96 Å", "Br2": "2 Ag at 2.59 Å (105° apart) and 1 Sb at 3.00 Å", "Br3": "2 Ag at 2.54 Å (80° apart)", "Br4": "1 Sb at 2.55 Å and 2 Ag at 3.15 and 3.22 Å"}, "shortest_distances_of_other_pairs_Å": {"Ag–Sb": 3.92}, "lowest_mixture_of_other_formulas": [{"formula": "AgBr", "space_group": "Fm-3m", "share_of_atoms": 0.5, "formation_energy_eV_per_atom": -0.436, "structure_is_from": "the Materials Project"}, {"formula": "SbBr3", "space_group": "Pnma", "share_of_atoms": 0.5, "formation_energy_eV_per_atom": -0.663, "structure_is_from": "the Materials Project"}], "energy_above_that_mixture_meV_per_atom": 89}, "structure": {"cell": {"a": 12.582, "b": 7.381, "c": 6.17, "beta": 119.03}, "sites": [["Ag", "4b", 0, 0.2217, 0], ["Sb", "2a", 0.3501, 0, 0.3212], ["Br", "2a", 0.1591, 0, 0.8747], ["Br", "2a", 0.5639, 0, 0.8347], ["Br", "2a", 0.918, 0, 0.1966], ["Br", "4b", 0.2654, 0.2506, 0.4783]], "relaxed_in": "r²SCAN+rVV10", "before_relaxation": {"source": "a calculated one from the Alexandria database", "space_group": "P1", "cell": {"a": 6.87, "b": 7.538, "c": 7.554, "alpha": 106.46, "beta": 99.34, "gamma": 115.63}, "sites": [["Ag", "1a", 0, 0, 0], ["Ag", "1a", 0.3773, 0.4007, 0.474], ["Sb", "1a", 0.3069, 0.6173, 0.0075], ["Br", "1a", 0.0516, 0.4217, 0.2121], ["Br", "1a", 0.2117, 0.234, 0.7555], ["Br", "1a", 0.3651, 0.0546, 0.2316], ["Br", "1a", 0.5758, 0.7931, 0.768], ["Br", "1a", 0.676, 0.7035, 0.2421]]}}, "notes_on_the_results": {"notes": ["DFT reaches this structure both by itself and after a learned potential has taken the relaxation's first steps. No distortion of lower symmetry was looked for, except any that an order of spins or orbitals brings, so the crystal may be unstable against one.", "The crystal's relaxation began in space group P1 with 8 atoms in the primitive cell, and ended within 0.03 Å of the higher symmetry of space group Cm.", "Through its 5 Br, Ag shares edges with 1 Ag and 2 Sb, and corners with 3 Ag (Ag–Br–Ag 105 to 170°). Through its 4 Br, Sb shares edges with 4 Ag.", "The strongest bonds, judged by their lengths, form layers, and the shortest contact between those is Br–Br at 3.65 Å.", "No moments survive from a start with parallel spins.", "The band gap is indirect, from a point near k = (0, 0.29, 0.5) to the zone-boundary point k = (1, 0, 0). The least direct gap lies at the zone-boundary point k = (1, 0, 0). Here k is in the reciprocal axes of the conventional cell."]}, "run_times": {"relaxation_and_ground_state": ["The learned potential PET-MAD, first guess at the structure, which DFT may not use (8 atoms): 18 s on 4 vCPUs (Intel Xeon).", "r²SCAN+rVV10 single point, 3 runs (8 atoms): from 13 s (30 k-points) to 44 s (36 k-points, spin-polarised) on 4 vCPUs (Intel Xeon), summing to 96 s.", "r²SCAN+rVV10 relaxation, 4 runs (8 atoms): from 4 s (48 k-points, 2 steps) to 30 s (150 k-points, 7 steps) on 16 vCPUs, summing to 59 s.", "r²SCAN+rVV10 relaxation (8 atoms, 24 k-points, 2 steps): 14 s on 4 vCPUs (Intel Xeon).", "r²SCAN+rVV10 single point with band energies (8 atoms, 32 k-points, bands at 75 k-points): 4 s on 16 vCPUs (AMD EPYC).", "r²SCAN+rVV10 single point with band energies, 2 runs (8 atoms, 32 k-points): 21 s (bands at 15 k-points) and 22 s (bands at 10 k-points) on 4 vCPUs (Intel Xeon).", "r²SCAN+rVV10+SOC single point with band energies (8 atoms, 30 k-points, bands at 10 k-points): 4 s on 16 vCPUs (AMD EPYC).", "Together these used 29 vCPU-minutes."]}}